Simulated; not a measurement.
{"formula": "Cr2MoO8", "space_group": "Cm", "property": "electric field gradients and quadrupole couplings", "method": {"name": "r²SCAN+U+rVV10 (U = 1 eV on Cr and 2.7 eV on Mo)", "program": "dft", "known_error": "In our tests on 74 crystals, none a known magnet or with a U, 83 quadrupole couplings lay typically 10% from the measured ones, but small ones can be far off, and in four salts with nearly degenerate d orbitals Fe's Mössbauer splittings were mostly 1.6 to 3 times too large."}, "notes": ["The gradients are for atoms at rest. Vzz is the tensor's principal value of largest size. A coupling is the size of eQVzz/h, for the isotope's tabulated quadrupole moment Q (Stone, IAEA, INDC(NDS)-0833, 2021). A site's number counts its element's sites in the structure's order.", "The gradients are those of the magnetic state, whose order, uneven filling of the orbitals or slight distortion can give a site a gradient or an asymmetry that the structure's symmetry forbids. Where it makes a site's atoms differ, the largest is given. An NQR line leaves out the hyperfine field of that order, which would split it.", "The remaining notes are on the crystal's structure and ground state.", "In our tests on oxides, the gap in r²SCAN with a U missed measured ones by 0.5 eV on average, and was about as often too wide as too narrow.", "r²SCAN+U+rVV10 can choose the wrong magnetic order, or give one to a crystal that really has none."], "caution": "Some of these results are doubtful; see the notes after them.", "structure": {"cell": {"a": 18.214, "b": 3.637, "c": 4.377, "beta": 91.38}, "sites": [["Cr", "2a", 0, 0, 0], ["Cr", "2a", 0.3846, 0, 0.753], ["Mo", "2a", 0.1914, 0, 0.7926], ["O", "2a", 0.0028, 0, 0.3536], ["O", "2a", 0.0897, 0, 0.8667], ["O", "2a", 0.1907, 0, 0.407], ["O", "2a", 0.294, 0, 0.8784], ["O", "2a", 0.3827, 0, 0.3996], ["O", "2a", 0.4835, 0, 0.8944], ["O", "2a", 0.6919, 0, 0.9004], ["O", "2a", 0.901, 0, 0.8605]], "relaxed_in": "r²SCAN+U+rVV10 (U = 1 eV on Cr and 2.7 eV on Mo)", "starting_structure": "a calculated one from the Alexandria database"}, "values": {"sites": {"Cr1": {"Vzz_1e21_V_per_m2": 9.7, "asymmetry": 0.7, "isotope": "53Cr", "quadrupole_coupling_size_MHz": 35.2, "highest_NQR_line_MHz": 19.0}, "Cr2": {"Vzz_1e21_V_per_m2": 10.0, "asymmetry": 0.69, "isotope": "53Cr", "quadrupole_coupling_size_MHz": 36.3, "highest_NQR_line_MHz": 19.5}, "Mo": {"Vzz_1e21_V_per_m2": 17.4, "asymmetry": 0.19, "isotope": "95Mo", "quadrupole_coupling_size_MHz": 9.24, "highest_NQR_line_MHz": 2.75}, "O1": {"Vzz_1e21_V_per_m2": -2.33, "asymmetry": 0.81, "Vzz_axis": "at 81° to its shortest bond (to Cr)", "isotope": "17O", "quadrupole_coupling_size_MHz": 1.44, "highest_NQR_line_MHz": 0.394}, "O2": {"Vzz_1e21_V_per_m2": 6.43, "asymmetry": 0.03, "Vzz_axis": "along its bonds to Cr and Mo", "isotope": "17O", "quadrupole_coupling_size_MHz": 3.98, "highest_NQR_line_MHz": 1.19}, "O3": {"Vzz_1e21_V_per_m2": 0.69, "asymmetry": 0.87, "Vzz_axis": "along c (towards a neighbouring Mo)", "isotope": "17O", "quadrupole_coupling_size_MHz": 0.425, "highest_NQR_line_MHz": 0.115}, "O4": {"Vzz_1e21_V_per_m2": 6.53, "asymmetry": 0.11, "Vzz_axis": "towards a neighbouring Cr", "isotope": "17O", "quadrupole_coupling_size_MHz": 4.04, "highest_NQR_line_MHz": 1.21}, "O5": {"Vzz_1e21_V_per_m2": -2.21, "asymmetry": 0.89, "Vzz_axis": "at 82° to its shortest bond (to Cr)", "isotope": "17O", "quadrupole_coupling_size_MHz": 1.37, "highest_NQR_line_MHz": 0.369}, "O6": {"Vzz_1e21_V_per_m2": -6.45, "asymmetry": 0.6, "Vzz_axis": "at 85° to its shortest bond (to Cr)", "isotope": "17O", "quadrupole_coupling_size_MHz": 3.99, "highest_NQR_line_MHz": 1.13}, "O7": {"Vzz_1e21_V_per_m2": 5.69, "asymmetry": 0.21, "Vzz_axis": "along b", "isotope": "17O", "quadrupole_coupling_size_MHz": 3.52, "highest_NQR_line_MHz": 1.05}, "O8": {"Vzz_1e21_V_per_m2": -6.47, "asymmetry": 0.58, "Vzz_axis": "at 84° to its shortest bond (to Cr)", "isotope": "17O", "quadrupole_coupling_size_MHz": 4.0, "highest_NQR_line_MHz": 1.13}}}, "ground_state": {"method": "r²SCAN+U+rVV10", "program": "dft", "energy_above_hull_meV_per_atom": 97, "magnetic_order": "antiferromagnetic"}, "notes_on_the_results": {"notes": ["By Löwdin's projections, O4's p orbital along the axis of Vzz holds 1.50 electrons, and the two across it 1.66 each on average; O6's p orbital along the axis of Vzz holds 1.74 electrons, and the two across it 1.58 each on average; O8's p orbital along the axis of Vzz holds 1.74 electrons, and the two across it 1.58 each on average. These counts move charge from anions to cations, so they compare only between sites with like neighbours, and to about 0.03 electron. In our tests an imbalance of under 0.2 electron followed the gradient poorly.", "Where the asymmetry is near 1, Vzz's sign and axis say little.", "The remaining notes are on the crystal's structure and ground state.", "The electrons with a U may settle in several states, and this is the lowest that a search found in this cell."]}, "run_times": {"this_property": ["r²SCAN+U+rVV10 single point with electric field gradients (22 atoms, 120 k-points, spin-polarised): 64 s on 16 vCPUs (AMD EPYC).", "r²SCAN+U+rVV10 single point (22 atoms, 120 k-points, spin-polarised): 59 s on 16 vCPUs (AMD EPYC).", "Together these used 33 vCPU-minutes."]}}